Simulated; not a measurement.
{"formula": "Mg3ZrCd4", "space_group": "P4/mmm", "property": "Bader charges", "method": {"name": "r²SCAN, with Bader's analysis of the density", "program": "our DFT code", "known_error": "In our tests on over 100 crystals, our DFT code's and VASP's mean charges of an element differed by 0.01 e in the median, and by about 0.3 e at most, in perchlorates, where our DFT code's match a calculation with all the electrons."}, "notes": ["Sites are numbered by element in the order of the structure's list, and are given only where an element's atoms differ by 0.05 e or more.", "A Bader charge is not an oxidation state: in a salt it's usually smaller, and in an alloy it also counts how the atoms share the space.", "Our own script averages the atoms' charges, and gives any maximum of the density on a bond between two like atoms of a non-metal or metalloid to those atoms.", "Electrons between the atoms, as in an electride, count as an atom's unless the density has a maximum there."], "structure": {"cell": {"a": 4.726, "c": 7.47}, "sites": [["Mg", "1a", 0, 0, 0], ["Mg", "1b", 0, 0, 0.5], ["Mg", "1c", 0.5, 0.5, 0], ["Zr", "1d", 0.5, 0.5, 0.5], ["Cd", "4i", 0, 0.5, 0.2464]], "relaxed_in": "r²SCAN", "starting_structure": "a calculated one from the Alexandria database"}, "values": {"mean_charges_e": {"Mg": 1.49, "Zr": 1.1, "Cd": -1.39}, "charges_of_unlike_sites_e": {"Mg1": 1.43, "Mg2": 1.52, "Mg3": 1.52}, "mean_basin_volumes_Å3": {"Mg": 7.2, "Zr": 18.7, "Cd": 31.7}}, "ground_state": {"method": "r²SCAN", "program": "our DFT code", "energy_above_hull_meV_per_atom": 4, "magnetic_order": "none"}, "run_times": {"this_property": ["Our DFT code, r²SCAN single point with Bader charges (8 atoms, 512 k-points): 10 s on 4 vCPUs (AMD EPYC)."]}}